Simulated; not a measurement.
{"formula": "Ba2Au7Ga2", "space_group": "C2/m", "property": "electric field gradients and quadrupole couplings", "method": {"name": "r²SCAN", "program": "dft", "known_error": "These runs use's own PAW data, which differ from the ground state's."}, "notes": ["The gradients are for atoms at rest. Vzz is the tensor's principal value of largest size. A coupling is the size of eQVzz/h, for the isotope's tabulated quadrupole moment Q (Stone, IAEA, INDC(NDS)-0833, 2021). A site's number counts its element's sites in the structure's order.", "Spin–orbit coupling is left out, which can move the gradients at and beside Au. In our tests it moved some heavy elements' by next to nothing, and Bi's in Bi₂Se₃ by over half."], "caution": "Some of these results are doubtful; see the notes after them.", "values": {"sites": {"Ba": {"Vzz_1e21_V_per_m2": -5.15, "asymmetry": 0.13, "isotope": "137Ba", "quadrupole_coupling_size_MHz": 29.4, "highest_NQR_line_MHz": 14.7}, "Au1": {"Vzz_1e21_V_per_m2": -33.5, "asymmetry": 0.11, "Vzz_axis": "at 41° to its shortest bond (to Ga)", "isotope": "197Au", "quadrupole_coupling_size_MHz": 443, "highest_NQR_line_MHz": 222}, "Au2": {"Vzz_1e21_V_per_m2": -19.0, "asymmetry": 0.51, "Vzz_axis": "at 15° to its shortest bond (to Ga)", "isotope": "197Au", "quadrupole_coupling_size_MHz": 251, "highest_NQR_line_MHz": 131}, "Au3": {"Vzz_1e21_V_per_m2": -29.4, "asymmetry": 0.43, "Vzz_axis": "towards a neighbouring Au", "isotope": "197Au", "quadrupole_coupling_size_MHz": 389, "highest_NQR_line_MHz": 200}, "Ga": {"Vzz_1e21_V_per_m2": -6.08, "asymmetry": 0.83, "isotope": "69Ga", "quadrupole_coupling_size_MHz": 25.1, "highest_NQR_line_MHz": 13.9}}}, "structure": {"cell": {"a": 7.439, "b": 14.312, "c": 5.137, "beta": 97.97}, "sites": [["Ba", "4g", 0, 0.1698, 0], ["Au", "2c", 0, 0, 0.5], ["Au", "4i", 0.3144, 0, 0.2601], ["Au", "8j", 0.184, 0.3348, 0.428], ["Ga", "4i", 0.339, 0, 0.7856]], "relaxed_in": "r²SCAN", "starting_structure": "a calculated one from the Alexandria database"}, "ground_state": {"method": "r²SCAN", "program": "dft", "energy_above_hull_meV_per_atom": 85, "magnetic_order": "none"}, "notes_on_the_results": {"notes": ["By Löwdin's projections in the DFT code, Au1's d orbitals hold 9.72 electrons, and dxy + dx²−y² − (dxz + dyz)/2 − dz² is +0.05, with z along the axis of Vzz; Au2's d orbitals hold 9.65 electrons, and dxy + dx²−y² − (dxz + dyz)/2 − dz² is +0.09, with z along the axis of Vzz; Au3's d orbitals hold 9.72 electrons, and dxy + dx²−y² − (dxz + dyz)/2 − dz² is +0.06, with z along the axis of Vzz. These counts move charge from anions to cations, so they compare only between sites with like neighbours, and to about 0.03 electron. A positive imbalance makes Vzz more positive, but uneven p orbitals, which aren't counted, often outweigh it.", "The gradient at Au1, Au2 and Au3 is less sure than the known error says. Those of linear gold(I) were 11 to 38% too small, and those of square-planar gold(III) up to 1.9 mm/s off, most of all where the measured one is near zero.", "At Ba and Ga, a coarser mesh of k-points may change the gradient by up to a quarter, or by 0.04 × 10²¹ V/m² where it is small.", "Where the asymmetry is near 1, Vzz's sign and axis say little."]}, "run_times": {"this_property": ["r²SCAN single point with electric field gradients (11 atoms, 750 k-points): 62 s on 16 vCPUs (Intel Xeon).", "r²SCAN single point with electric field gradients on a coarser k-mesh as a check (11 atoms, 360 k-points): 54 s on 4 vCPUs (Intel Xeon).", "r²SCAN single point (11 atoms, 360 k-points): 41 s on 16 vCPUs (Intel Xeon).", "Together these used 31 vCPU-minutes."]}}